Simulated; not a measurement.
{"material": "amorphous Hf₅₃Al₄₇ oxide", "nominal_atomic_percent": {"Al": 17.0, "Hf": 19.17, "O": 63.83}, "how_its_cells_were_made": "The learned potential PET-MAD-S 1.6 cooled 6 melts of about 100 atoms (starting temperature 4100 to 4400 K) at 90 to 98 K/ps, with its pressure corrected to DFT's, to 45% of their starting temperature, and then to 300 K in a few ps. VASP, in r²SCAN+rVV10 without spin, then relaxed each glass's atoms and volume at 0 K. Springs kept the hot anions from pairing. So fast a quench leaves more disorder than a real glass has, and the composition may really crystallise or unmix.", "cells": 6, "density": {"method": "The volume that VASP's r²SCAN+rVV10 gave after the learned potential's quench.", "known_error": "It was 4% from the measured density (root mean square) in 45 oxide glasses and dense films.", "g_per_cm3": 7.03}, "thermal_conductivity": {"method": "Calculated by the harmonic theory of Allen and Feldman, in r²SCAN+rVV10 without spin, by our plane-wave PAW DFT code. That relaxed each cell's atoms again at its volume, to 0.003 eV/Å, and found its force constants by perturbation theory, at 500 eV and Γ. They were interpolated to 4×4×4 wavevectors, with the long-ranged forces of the Born charges. A mode's diffusivity sums its couplings to the others by the heat flux, and we gave that sum's delta function a Gaussian's standard deviation of 1.3 to 1.4 meV, which is four spacings of the lower half of the modes. The modes have Bose–Einstein statistics, and the structure is frozen at every temperature. Anharmonicity, the long free paths of sound waves, any electrons' heat and a film's interfaces are left out.", "known_error": "It usually reads low, and it failed its check on films. For about 55 bulk oxide glasses at room temperature, it gave a median 0.8 of the measured value, and 0.65 to 1.1 for eight in ten. About a quarter of those were measured as diffusivities, which we multiplied by our own heat capacities. For 19 oxide and nitride films the median was 0.8 too, but that range was 0.5 to 1.6, and it predicted the changes between one laboratory's films no better than assuming none. In–Zn and In–Ga–Zn oxides read 0.45 to 0.75, and no oxide of Hf or Zr could be checked. Other temperatures are nearly unchecked, and the cold values can be much lower still, as Si₃N₄'s was at 100 K.", "numerical_tests": "In tests on three to fourteen oxide cells each, other k-points, a higher cutoff or HSE06 moved the value at 300 K by under 2%. Twice the atoms moved Al₂O₃'s by 2%, and SiO₂'s by −1 ± 8%. VASP's force constants, with our own sum, agreed within 3% in two cells.", "at_300_k_w_per_m_k": 0.886, "its_standard_error_over_the_cells": 0.03, "by_cell_at_300_k_w_per_m_k": {"1": 0.818, "2": 0.8, "3": 0.84, "4": 0.987, "5": 0.9, "6": 0.974}, "thermal_diffusivity_at_300_k_mm2_per_s": 0.349, "by_temperature_w_per_m_k": {"100 K": 0.377, "150 K": 0.554, "200 K": 0.697, "250 K": 0.806, "300 K": 0.886, "400 K": 0.991, "500 K": 1.05, "600 K": 1.09}}, "minimum_thermal_conductivity": {"method": "Cahill and Pohl's formula, for comparison, with the speeds of sound from Voigt's averages of VASP's r²SCAN+rVV10 elastic constants. For those a learned potential proposed how the ions follow a strain.", "known_error": "For about 75 oxides and nitrides, the value at 300 K was a median 1.0 times the measured one, and 0.7 to 1.6 for eight in ten. Such cells' Young's moduli average about a fifth under the measured ones, so the speeds are probably a tenth low.", "longitudinal_and_transverse_speeds_km_per_s": [5.56, 2.88], "at_300_k_w_per_m_k": 1.1, "at_high_temperature_w_per_m_k": 1.2}, "thermodynamics": {"method": "Our harmonic sums over the same r²SCAN+rVV10 modes of our DFT code, at constant volume.", "known_error": "They weren't checked against measurements. They leave out anharmonicity, expansion, the glass transition and the configurational entropy.", "heat_capacity_j_per_g_k": {"100 K": 0.132, "150 K": 0.208, "200 K": 0.272, "250 K": 0.323, "300 K": 0.361, "400 K": 0.412, "500 K": 0.442, "600 K": 0.46}, "vibrational_entropy_at_300_k_j_per_k_and_mole_of_atoms": 17.3, "zero_point_energy_mev_per_atom": 77.6}, "vibrations": {"method": "Our sums over the same harmonic r²SCAN+rVV10 modes and Allen–Feldman diffusivities of our DFT code, with the cells pooled. A participation ratio is 1 where all atoms share a mode's energy equally.", "known_error": "They weren't checked against measurements. In four cells of various glasses, VASP's wavenumbers agreed within about 5 cm⁻¹ (root mean square). So small a cell describes the lowest band poorly, and overstates a localised mode's participation ratio.", "columns": ["per cent of the modes", "their mean diffusivity in mm²/s", "per cent of the conductivity at 300 K", "their mean participation ratio at Γ", "per cent of the infrared intensity at Γ, by the Born charges of every cell"], "by_wavenumber_per_cm": {"0 to 100": [7.1, 0.581, 16.6, 0.17, 0.8], "100 to 200": [15.1, 0.352, 20.6, 0.26, 4.0], "200 to 300": [13.9, 0.325, 16.2, 0.41, 13.1], "300 to 400": [14.1, 0.342, 15.5, 0.41, 15.3], "400 to 500": [13.6, 0.339, 12.8, 0.39, 19.5], "500 to 600": [12.4, 0.299, 8.7, 0.35, 18.2], "600 to 700": [9.2, 0.279, 4.9, 0.31, 13.1], "700 to 800": [7.8, 0.261, 3.1, 0.25, 9.2], "800 to 900": [5.6, 0.199, 1.4, 0.15, 5.2], "900 to 1000": [1.2, 0.133, 0.1, 0.05, 1.7], "1000 to 1100": [0.1, 0.001, 0.0, 0.02, 0.0]}}, "dielectric_response": {"method": "Perturbation theory in r²SCAN+rVV10 by our DFT code, on a shifted 2×2×2 mesh, with the ions' part from the harmonic modes at Γ. One soft mode can dominate that part in a cell, so these are medians over every cell.", "known_error": "These weren't themselves checked against measurements. In 356 oxide cells both constants were a median 2% above those of a method in VASP, whose static constant erred by about 25% against measured oxides. That one was 1.6 to 1.8 times too high for five of nine films with much La or Zr, and only 0.4 to 0.6 of the four highest measured constants, those of Nb₂O₅, SrTa₂O₆, LaLuO₃ and a bismuth borate.", "electronic_dielectric_constant": 3.73, "static_dielectric_constant": 15.3, "mean_born_charges_e": {"Al": 2.96, "Hf": 4.82, "O": -2.22}}, "run_times": ["r²SCAN+rVV10 relaxation, perturbation theory with a field and Allen–Feldman sums in our DFT code, 6 runs (97 to 102 atoms): 562 to 671 s each on 16 vCPUs (AMD EPYC)."]}